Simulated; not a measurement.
{"formula": "GaRh3O6", "space_group": "P2/m", "property": "electric field gradients and quadrupole couplings", "method": {"name": "r²SCAN", "program": "dft", "known_error": "In our tests on 74 crystals, none a known magnet or with a U, 83 quadrupole couplings lay typically 10% from the measured ones, but small ones can be far off, and in four salts with nearly degenerate d orbitals Fe's Mössbauer splittings were mostly 1.6 to 3 times too large."}, "notes": ["The gradients are for atoms at rest. Vzz is the tensor's principal value of largest size. A coupling is the size of eQVzz/h, for the isotope's tabulated quadrupole moment Q (Stone, IAEA, INDC(NDS)-0833, 2021). A site's number counts its element's sites in the structure's order.", "The gradients are those of the magnetic state, whose order, uneven filling of the orbitals or slight distortion can give a site a gradient or an asymmetry that the structure's symmetry forbids. Where it makes a site's atoms differ, the largest is given. An NQR line leaves out the hyperfine field of that order, which would split it.", "The remaining notes are on the crystal's structure and ground state.", "Without a U, r²SCAN can turn an insulating oxide or halide with moments into a metal.", "r²SCAN can give a metal moments that are too large, or that the real one lacks, and can choose the wrong order."], "caution": "The crystal's structure or ground state is in some doubt; see the notes after the results.", "values": {"sites": {"Ga": {"Vzz_1e21_V_per_m2": 9.62, "asymmetry": 0.07, "Vzz_axis": "at 79° to its shortest bond (to O)", "isotope": "69Ga", "quadrupole_coupling_size_MHz": 39.8, "highest_NQR_line_MHz": 19.9}, "Rh1": {"Vzz_1e21_V_per_m2": 10.1, "asymmetry": 0.28}, "Rh2": {"Vzz_1e21_V_per_m2": 10.8, "asymmetry": 0.01}, "Rh3": {"Vzz_1e21_V_per_m2": -9.66, "asymmetry": 0.76}, "O1": {"Vzz_1e21_V_per_m2": -4.03, "asymmetry": 0.31, "isotope": "17O", "quadrupole_coupling_size_MHz": 2.49, "highest_NQR_line_MHz": 0.734}, "O2": {"Vzz_1e21_V_per_m2": -2.9, "asymmetry": 0.71, "isotope": "17O", "quadrupole_coupling_size_MHz": 1.8, "highest_NQR_line_MHz": 0.498}, "O3": {"Vzz_1e21_V_per_m2": -3.69, "asymmetry": 0.12, "isotope": "17O", "quadrupole_coupling_size_MHz": 2.28, "highest_NQR_line_MHz": 0.683}}}, "structure": {"cell": {"a": 5.976, "b": 3.067, "c": 6.208, "beta": 108.6}, "sites": [["Ga", "1a", 0, 0, 0], ["Rh", "1e", 0.5, 0.5, 0], ["Rh", "1f", 0, 0.5, 0.5], ["Rh", "1g", 0.5, 0, 0.5], ["O", "2m", 0.1915, 0, 0.4945], ["O", "2m", 0.3842, 0, 0.1582], ["O", "2n", 0.1178, 0.5, 0.8491]], "relaxed_in": "r²SCAN", "starting_structure": "a calculated one from the Alexandria database"}, "ground_state": {"method": "r²SCAN", "program": "dft", "energy_above_hull_meV_per_atom": 87, "magnetic_order": "antiferromagnetic", "kind_of_order_is_decided_in_this_method": false}, "notes_on_the_results": {"notes": ["By Löwdin's projections, Ga's p orbital along the axis of Vzz holds 0.38 electrons, and the two across it 0.43 each on average. These counts move charge from anions to cations, so they compare only between sites with like neighbours, and to about 0.03 electron. In our tests an imbalance of under 0.2 electron followed the gradient poorly.", "At Rh1, Rh2, Rh3, O1, O2 and O3, a coarser mesh of k-points may change the gradient by up to a quarter, or by 0.04 × 10²¹ V/m² where it is small.", "The remaining notes are on the crystal's structure and ground state.", "The crystal's relaxation began in space group Cmmm with 10 atoms in the primitive cell, and didn't keep that symmetry.", "The magnetic order is undecided, since the lowest states are too close to rank with confidence."]}, "run_times": {"this_property": ["r²SCAN single point with electric field gradients, 2 runs (20 atoms, spin-polarised): 79 s (384 k-points) and 3.9 min (900 k-points) on 16 vCPUs (AMD EPYC).", "r²SCAN single point (20 atoms, 512 k-points, spin-polarised): 1.7 min on 16 vCPUs (AMD EPYC).", "Together these used 1.8 vCPU-hours."]}}